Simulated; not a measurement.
{"material": "Nb₆C₅ on O-terminated diamond(110)", "family": "contacts to diamond", "design": {"semiconductor": "diamond", "face": "(110)", "contact": "Nb6C5", "termination": "O"}, "name": "Nb₆C₅ on O-terminated diamond(110)", "semiconductor": "diamond", "semiconductor_face": "(110)", "contact": "Nb6C5", "contact_structure": "relaxed from COD 1536531", "contact_space_group": "C2/m", "spin": "none, so any magnetic order is left out", "terminating_element": "O", "segregated_element": null, "method": "Periodic cells of alternating semiconductor and contact, each with two interfaces and its own orientation of the contact, which takes the strain. The learned potential PET-MAD chose each cell's endings and arrangement. Our DFT code then relaxed all but the semiconductor's middle in r²SCAN (PAW, 480 eV). A barrier joins r²SCAN's Fermi level to the bulk's HSE06 band edges through the electrostatic potential in that middle, with spin–orbit coupling in the valence edge. It and the interface energy are means of the cell's two interfaces. The interface energy is against the bulk semiconductor and the strained contact, whose strain energy is the learned potential's, at the chemical potentials given, which are in the middle of any range that is left free, and against the pure element for any added atoms. That with no reservoir has each cell at the potentials that favour it least, of those that the two crystals allow. A relaxation has settled once its forces are under 0.12 eV/Å and the next step promises under 0.03 eV, or once they are under 0.35 eV/Å and two steps have gained under 0.03 eV.", "check_against_measurements": {"summary": "This method failed its comparison with measurements on such contacts. Against published hole barriers of 38 contacts on bare or terminated diamond, it was 0.62 eV off (root mean square), and 0.31 eV too high on average. The difference between two contacts or terminations was 0.66 eV off, which ties with the 0.67 eV of predicting none. Compounds and interface energies are unchecked. That comparison came before terminated faces were made to keep their order, and a rerun of most of those cases was no better. The calculated gap is 5.30 eV, against a measured 5.47 (as quoted by Baumann and Nemanich, Journal of Applied Physics 83, 2072, 1998). So these values are this method's, and aren't known to be a real contact's.", "properties": {}}, "notes": ["with one cell, the barrier is that of the arrangement found, and another search could give a different one", "every interface is clean and at 0 K; the search lets the outer 3 to 4 Å of each crystal mix, which for a reactive metal can take up most or all of the contact, as that may be only 11 Å thick", "the search is short and can miss the lowest arrangement, and the barriers have no image lowering or band bending", "the k-mesh is shifted to leave out the zone's centre, so states at a band's very edge aren't sampled; a negative barrier means that the Fermi level lies in the band, and its size is rough", "VASP supplied the band edges' small steps from the k-mesh to the true extrema, and the spin–orbit shift", "each face has one terminating atom for each of its outer atoms, and the search favoured arrangements that keep that layer on it under the contact"], "electron_barrier_eV": 3.6, "hole_barrier_eV": 1.7, "hse06_band_gap_eV": 5.3, "interface_energy_J_per_m2": 0.37, "interface_energy_with_no_reservoir_J_per_m2": 0.37, "values_are": "means over the cells", "cells_without_a_result": 0, "barrier_standard_error_eV": 0.52, "barrier_standard_error_is": "from the 0.52 eV by which such a contact's cells usually scatter", "chemical_potentials_against_the_elements_eV": {"C": 0.0, "Nb": -1.38}, "cells": [{"contact_face": "(010)", "contact_strains_percent": [-2.4, -2.8], "area_angstrom2": 53.8, "formula": "C193Nb36O24", "electron_barrier_eV": 3.6, "hole_barrier_eV": 1.7, "interface_energy_J_per_m2": 0.37, "rough_electron_barriers_at_the_semiconductors_upper_and_lower_faces_from_the_field_in_its_middle_eV": [3.69, 3.5], "k_mesh": [4, 4, 1], "largest_force_eV_per_angstrom": 0.172, "relaxation_settled": true, "thickest_mixed_layer_angstrom": 0.0, "contact_atoms": 61, "contact_atoms_over_3.6_angstrom_from_the_semiconductors": 52, "structure_from_the_learned_potential": {"lattice_angstrom": [[5.035, 3.561, 0.0], [-5.035, 7.121, 0.0], [-0.542, 1.227, 34.667]], "species": ["C", "C", "C", "C", "Nb", "Nb", "Nb", "Nb", "Nb", "Nb", "Nb", "Nb", "C", "C", "C", "C", "Nb", "Nb", "Nb", "Nb", "O", "O", "O", "O", "O", "O", "O", "O", "O", "O", "O", "O", "C", "C", "C", "C", "C", "C", "C", "C", "C", "C", "C", "C", "C", "C", "C", "C", "C", "C", "C", "C", "C", "C", "C", "C", "C", "C", "C", "C", "C", "C", "C", "C", "C", "C", "C", "C", "C", "C", "C", "C", "C", "C", "C", "C", "C", "C", "C", "C", "C", "C", "C", "C", "C", "C", "C", "C", "C", "C", "C", "C", "C", "C", "C", "C", "C", "C", "C", "C", "C", "C", "C", "C", "C", "C", "C", "C", "C", "C", "C", "C", "C", "C", "C", "C", "C", "C", "C", "C", "C", "C", "C", "C", "C", "C", "C", "C", "C", "C", "C", "C", "C", "C", "C", "C", "C", "C", "C", "C", "C", "C", "C", "C", "C", "C", "C", "C", "C", "C", "C", "C", "C", "C", "C", "C", "C", "C", "C", "C", "C", "C", "C", "C", "C", "C", "C", "C", "C", "C", "C", "C", "C", "C", "C", "C", "C", "C", "C", "C", "C", "C", "C", "C", "C", "C", "C", "C", "C", "C", "C", "C", "C", "C", "C", "C", "C", "C", "C", "C", "O", "O", "O", "O", "O", "O", "O", "O", "O", "O", "O", "O", "Nb", "Nb", "Nb", "Nb", "C", "C", "C", "C", "C", "Nb", "Nb", "Nb", "Nb", "Nb", "Nb", "Nb", "Nb", "C", "C", "C", "C", "C", "C", "Nb", "Nb", "Nb", "Nb", "Nb", "Nb", "Nb", "Nb", "C", "C", "C", "C", "Nb", "Nb", "C", "C", "Nb", "Nb"], "cartesian_positions_angstrom": [[0.312, 2.432, -14.15], [2.832, 4.237, -14.132], [0.316, 7.799, -14.083], [-2.192, 6.008, -14.069], [-3.436, 7.815, -13.999], [-0.972, 4.202, -13.987], [1.598, 6.032, -13.974], [-0.958, 9.559, -13.952], [1.541, 3.362, -12.669], [-0.912, 1.542, -12.653], [-3.452, 5.143, -12.599], [-0.916, 6.874, -12.586], [-2.166, 8.735, -12.383], [0.273, 5.081, -12.352], [-2.197, 3.33, -12.348], [-4.763, 6.868, -12.269], [-3.273, 7.673, -10.996], [1.526, 5.985, -10.831], [-0.848, 4.019, -10.77], [3.73, 2.92, -10.589], [-1.506, 8.162, -9.823], [0.271, 6.91, -9.698], [3.753, 4.67, -9.616], [2.721, 6.724, -9.43], [-3.437, 5.118, -9.41], [1.072, 1.242, -9.413], [1.279, 4.863, -9.372], [-2.804, 6.378, -9.359], [-0.036, 3.038, -9.341], [-1.072, 5.152, -9.238], [2.403, 2.878, -9.209], [-0.11, 9.853, -9.133], [-1.322, 7.907, -8.369], [0.063, 7.219, -8.358], [3.754, 4.404, -8.195], [1.333, 8.057, -8.134], [-2.454, 3.628, -8.136], [-3.834, 7.941, -8.122], [-2.58, 7.078, -8.119], [1.264, 4.426, -8.1], [0.01, 3.574, -8.087], [2.495, 3.564, -8.072], [-1.202, 4.484, -8.058], [-0.055, 10.654, -8.049], [0.03, 6.266, -6.975], [-1.293, 8.88, -6.967], [-1.268, 1.796, -6.961], [2.53, 6.236, -6.937], [1.264, 5.376, -6.932], [1.244, 1.774, -6.917], [-0.002, 2.647, -6.911], [-3.771, 5.356, -6.897], [2.508, 2.645, -6.89], [-2.516, 6.222, -6.891], [-1.228, 5.385, -6.89], [-0.033, 9.757, -6.875], [0.008, 7.138, -5.693], [-1.269, 7.995, -5.693], [-2.503, 3.565, -5.664], [3.774, 4.44, -5.677], [1.254, 4.454, -5.666], [-3.786, 8.006, -5.656], [1.269, 8.008, -5.66], [-0.003, 3.558, -5.655], [2.515, 3.555, -5.652], [-2.527, 7.119, -5.653], [-0.01, 10.663, -5.64], [-1.246, 4.468, -5.645], [0.004, 6.232, -4.419], [-1.258, 8.9, -4.414], [-1.261, 1.777, -4.416], [2.522, 6.229, -4.407], [1.259, 5.341, -4.412], [-0.002, 2.667, -4.404], [1.256, 1.782, -4.401], [-2.518, 6.229, -4.398], [2.52, 2.67, -4.403], [-3.775, 5.341, -4.403], [-1.255, 5.346, -4.398], [-0.004, 9.788, -4.394], [-2.518, 7.121, -3.147], [1.259, 8.011, -3.147], [2.518, 3.561, -3.147], [-3.777, 8.011, -3.147], [0.0, 3.561, -3.147], [3.777, 4.451, -3.147], [0.0, 7.121, -3.147], [-1.259, 4.451, -3.147], [0.0, 0.0, -3.147], [-1.259, 8.011, -3.147], [-2.518, 3.561, -3.147], [1.259, 4.451, -3.147], [-1.259, 8.902, -1.888], [-2.518, 6.231, -1.888], [3.777, 5.341, -1.888], [2.518, 2.67, -1.888], [1.259, 5.341, -1.888], [0.0, 2.67, -1.888], [-3.777, 5.341, -1.888], [0.0, 6.231, -1.888], [1.259, 1.78, -1.888], [0.0, 9.792, -1.888], [-1.259, 5.341, -1.888], [2.518, 6.231, -1.888], [0.0, 0.0, -0.629], [-1.259, 8.011, -0.629], [0.0, 3.561, -0.629], [3.777, 4.451, -0.629], [-2.518, 3.561, -0.629], [1.259, 4.451, -0.629], [-2.518, 7.121, -0.629], [1.259, 8.011, -0.629], [2.518, 3.561, -0.629], [1.259, 0.89, -0.629], [0.0, 7.121, -0.629], [-1.259, 4.451, -0.629], [1.259, 1.78, 0.629], [0.0, 9.792, 0.629], [1.259, 5.341, 0.629], [0.0, 2.67, 0.629], [-1.259, 5.341, 0.629], [2.518, 6.231, 0.629], [-1.259, 8.902, 0.629], [-2.518, 6.231, 0.629], [-1.259, 1.78, 0.629], [2.518, 2.67, 0.629], [-3.777, 5.341, 0.629], [0.0, 6.231, 0.629], [2.518, 3.561, 1.888], [1.259, 0.89, 1.888], [-2.518, 3.561, 1.888], [1.259, 4.451, 1.888], [0.0, 7.121, 1.888], [-1.259, 4.451, 1.888], [0.0, 0.0, 1.888], [-1.259, 8.011, 1.888], [0.0, 3.561, 1.888], [3.777, 4.451, 1.888], [-2.518, 7.121, 1.888], [1.259, 8.011, 1.888], [-1.259, 1.78, 3.147], [2.518, 2.67, 3.147], [-1.259, 5.341, 3.147], [2.518, 6.231, 3.147], [-3.777, 5.341, 3.147], [0.0, 6.231, 3.147], [1.259, 1.78, 3.147], [0.0, 9.792, 3.147], [1.259, 5.341, 3.147], [0.0, 2.67, 3.147], [-1.259, 8.902, 3.147], [-2.518, 6.231, 3.147], [-1.265, 4.445, 4.403], [2.522, 3.568, 4.389], [-2.519, 7.117, 4.41], [-5.036, 7.123, 4.398], [-0.0, 3.563, 4.401], [1.256, 4.453, 4.405], [-0.007, 7.118, 4.417], [3.78, 4.452, 4.415], [1.261, 0.89, 4.404], [-1.26, 8.008, 4.412], [-2.52, 3.554, 4.422], [1.258, 8.002, 4.404], [2.53, 2.688, 5.63], [-1.278, 5.327, 5.654], [-2.529, 6.222, 5.668], [-0.0, 9.798, 5.64], [1.265, 1.793, 5.654], [-3.784, 5.327, 5.66], [1.251, 5.346, 5.667], [-1.252, 8.905, 5.661], [0.001, 2.675, 5.657], [-0.014, 6.219, 5.676], [-1.251, 1.797, 5.693], [2.515, 6.22, 5.702], [2.536, 3.604, 6.857], [-1.284, 4.413, 6.903], [0.009, 0.025, 6.878], [0.0, 3.571, 6.906], [-2.521, 7.135, 6.925], [-3.764, 8.012, 6.907], [1.252, 4.446, 6.907], [1.253, 7.97, 6.929], [-1.262, 7.997, 6.931], [-0.019, 7.116, 6.951], [3.804, 4.47, 6.963], [2.492, 7.092, 6.981], [2.556, 2.709, 8.009], [0.018, 9.782, 8.041], [-1.316, 5.309, 8.085], [1.246, 8.905, 8.102], [-2.535, 6.211, 8.126], [1.32, 1.837, 8.11], [-1.257, 8.957, 8.117], [0.071, 2.703, 8.134], [-0.064, 6.167, 8.18], [1.188, 5.289, 8.167], [-1.18, 1.866, 8.391], [2.468, 6.113, 8.39], [2.626, 3.479, 9.105], [0.081, 10.452, 9.187], [-1.436, 4.615, 9.249], [1.214, 8.396, 9.339], [0.302, 3.377, 9.391], [1.466, 1.382, 9.387], [-2.507, 6.68, 9.426], [0.924, 4.646, 9.449], [-1.283, 8.596, 9.431], [-0.203, 6.586, 9.503], [2.271, 6.409, 9.719], [-0.974, 1.606, 9.852], [3.803, 3.213, 10.575], [-1.627, 5.723, 10.8], [1.022, 7.321, 10.916], [0.831, 2.026, 11.02], [-0.121, 8.91, 11.471], [2.268, 2.831, 12.351], [-2.647, 4.577, 12.427], [-0.229, 6.289, 12.429], [-0.287, 0.991, 12.422], [-1.548, 2.772, 12.541], [1.014, 4.564, 12.6], [-3.95, 6.37, 12.677], [-1.538, 8.127, 12.68], [3.501, 3.71, 14.06], [1.073, 7.194, 14.101], [-1.517, 5.506, 14.119], [1.049, 1.864, 14.131], [2.284, 5.449, 14.108], [-2.751, 7.25, 14.277], [-0.218, 6.354, 15.723], [-0.242, 1.0, 15.712], [2.284, 2.784, 15.743], [-2.75, 4.561, 15.745], [-1.497, 8.09, 15.836], [-1.504, 2.745, 15.783], [-3.998, 6.385, 15.834], [1.036, 4.6, 15.78], [-1.507, 5.418, 17.279], [3.521, 3.639, 17.272], [1.051, 7.268, 17.28], [1.041, 1.93, 17.278], [-2.745, 7.236, 17.373], [2.288, 5.452, 17.328], [-0.228, 9.018, 17.408], [-0.231, 3.674, 17.355], [1.086, 4.496, 18.943], [-3.948, 6.277, 18.979], [-2.751, 4.563, 18.981], [2.292, 2.788, 18.983], [-1.538, 8.201, 18.981], [-1.546, 2.855, 18.942]]}, "structure_relaxed_in_r2scan": {"lattice_angstrom": [[5.035, 3.561, 0.0], [-5.035, 7.121, 0.0], [-0.494, 1.15, 34.727]], "species": ["C", "C", "C", "C", "Nb", "Nb", "Nb", "Nb", "Nb", "Nb", "Nb", "Nb", "C", "C", "C", "C", "Nb", "Nb", "Nb", "Nb", "O", "O", "O", "O", "O", "O", "O", "O", "O", "O", "O", "O", "C", "C", "C", "C", "C", "C", "C", "C", "C", "C", "C", "C", "C", "C", "C", "C", "C", "C", "C", "C", "C", "C", "C", "C", "C", "C", "C", "C", "C", "C", "C", "C", "C", "C", "C", "C", "C", "C", "C", "C", "C", "C", "C", "C", "C", "C", "C", "C", "C", "C", "C", "C", "C", "C", "C", "C", "C", "C", "C", "C", "C", "C", "C", "C", "C", "C", "C", "C", "C", "C", "C", "C", "C", "C", "C", "C", "C", "C", "C", "C", "C", "C", "C", "C", "C", "C", "C", "C", "C", "C", "C", "C", "C", "C", "C", "C", "C", "C", "C", "C", "C", "C", "C", "C", "C", "C", "C", "C", "C", "C", "C", "C", "C", "C", "C", "C", "C", "C", "C", "C", "C", "C", "C", "C", "C", "C", "C", "C", "C", "C", "C", "C", "C", "C", "C", "C", "C", "C", "C", "C", "C", "C", "C", "C", "C", "C", "C", "C", "C", "C", "C", "C", "C", "C", "C", "C", "C", "C", "C", "C", "C", "C", "C", "C", "C", "C", "C", "C", "O", "O", "O", "O", "O", "O", "O", "O", "O", "O", "O", "O", "Nb", "Nb", "Nb", "Nb", "C", "C", "C", "C", "C", "Nb", "Nb", "Nb", "Nb", "Nb", "Nb", "Nb", "Nb", "C", "C", "C", "C", "C", "C", "Nb", "Nb", "Nb", "Nb", "Nb", "Nb", "Nb", "Nb", "C", "C", "C", "C", "Nb", "Nb", "C", "C", "Nb", "Nb"], "cartesian_positions_angstrom": [[0.31, 2.478, -14.217], [2.826, 4.265, -14.204], [0.318, 7.823, -14.132], [-2.189, 6.048, -14.107], [-3.438, 7.848, -14.057], [-0.979, 4.239, -13.984], [1.604, 6.067, -13.97], [-0.951, 9.586, -13.994], [1.534, 3.414, -12.737], [-0.916, 1.557, -12.742], [-3.464, 5.198, -12.647], [-0.916, 6.921, -12.614], [-2.195, 8.76, -12.471], [0.273, 5.139, -12.368], [-2.184, 3.389, -12.375], [-4.754, 6.921, -12.367], [-3.313, 7.74, -11.003], [1.645, 5.914, -10.827], [-0.765, 3.98, -10.762], [3.694, 2.996, -10.577], [-1.529, 8.21, -9.867], [0.273, 6.917, -9.791], [3.742, 4.682, -9.55], [2.721, 6.724, -9.423], [-3.422, 5.136, -9.448], [1.054, 1.255, -9.389], [1.27, 4.878, -9.339], [-2.788, 6.401, -9.392], [-0.037, 3.022, -9.293], [-1.058, 5.14, -9.231], [2.414, 2.883, -9.173], [-0.123, 9.867, -9.132], [-1.315, 7.92, -8.404], [0.071, 7.233, -8.438], [3.756, 4.399, -8.156], [1.329, 8.067, -8.174], [-2.464, 3.628, -8.143], [-3.829, 7.947, -8.125], [-2.572, 7.082, -8.146], [1.266, 4.43, -8.079], [0.008, 3.569, -8.064], [2.492, 3.564, -8.041], [-1.208, 4.485, -8.06], [-0.05, 10.643, -8.044], [0.021, 6.26, -6.988], [-1.283, 8.881, -6.978], [-1.263, 1.799, -6.947], [2.532, 6.24, -6.939], [1.262, 5.384, -6.924], [1.243, 1.773, -6.912], [-0.002, 2.65, -6.892], [-3.774, 5.355, -6.915], [2.506, 2.641, -6.879], [-2.513, 6.227, -6.907], [-1.235, 5.386, -6.891], [-0.026, 9.755, -6.871], [0.006, 7.138, -5.704], [-1.265, 7.998, -5.7], [-2.509, 3.572, -5.671], [3.769, 4.441, -5.67], [1.26, 4.461, -5.659], [-3.785, 7.999, -5.658], [1.264, 8.013, -5.669], [0.003, 3.567, -5.651], [2.514, 3.552, -5.643], [-2.521, 7.122, -5.662], [-0.013, 10.667, -5.64], [-1.247, 4.466, -5.649], [0.004, 6.233, -4.419], [-1.262, 8.9, -4.414], [-1.26, 1.783, -4.412], [2.52, 6.236, -4.41], [1.261, 5.345, -4.407], [0.001, 2.674, -4.403], [1.256, 1.777, -4.402], [-2.516, 6.231, -4.405], [2.515, 2.669, -4.396], [-3.778, 5.344, -4.404], [-1.255, 5.344, -4.4], [-0.006, 9.79, -4.395], [-2.518, 7.121, -3.147], [1.259, 8.011, -3.147], [2.518, 3.561, -3.147], [-3.777, 8.011, -3.147], [0.0, 3.561, -3.147], [3.777, 4.451, -3.147], [0.0, 7.121, -3.147], [-1.259, 4.451, -3.147], [0.0, 0.0, -3.147], [-1.259, 8.011, -3.147], [-2.518, 3.561, -3.147], [1.259, 4.451, -3.147], [-1.259, 8.902, -1.888], [-2.518, 6.231, -1.888], [3.777, 5.341, -1.888], [2.518, 2.67, -1.888], [1.259, 5.341, -1.888], [0.0, 2.67, -1.888], [-3.777, 5.341, -1.888], [0.0, 6.231, -1.888], [1.259, 1.78, -1.888], [0.0, 9.792, -1.888], [-1.259, 5.341, -1.888], [2.518, 6.231, -1.888], [0.0, 0.0, -0.629], [-1.259, 8.011, -0.629], [0.0, 3.561, -0.629], [3.777, 4.451, -0.629], [-2.518, 3.561, -0.629], [1.259, 4.451, -0.629], [-2.518, 7.121, -0.629], [1.259, 8.011, -0.629], [2.518, 3.561, -0.629], [1.259, 0.89, -0.629], [0.0, 7.121, -0.629], [-1.259, 4.451, -0.629], [1.259, 1.78, 0.629], [0.0, 9.792, 0.629], [1.259, 5.341, 0.629], [0.0, 2.67, 0.629], [-1.259, 5.341, 0.629], [2.518, 6.231, 0.629], [-1.259, 8.902, 0.629], [-2.518, 6.231, 0.629], [-1.259, 1.78, 0.629], [2.518, 2.67, 0.629], [-3.777, 5.341, 0.629], [0.0, 6.231, 0.629], [2.518, 3.561, 1.888], [1.259, 0.89, 1.888], [-2.518, 3.561, 1.888], [1.259, 4.451, 1.888], [0.0, 7.121, 1.888], [-1.259, 4.451, 1.888], [0.0, 0.0, 1.888], [-1.259, 8.011, 1.888], [0.0, 3.561, 1.888], [3.777, 4.451, 1.888], [-2.518, 7.121, 1.888], [1.259, 8.011, 1.888], [-1.259, 1.78, 3.147], [2.518, 2.67, 3.147], [-1.259, 5.341, 3.147], [2.518, 6.231, 3.147], [-3.777, 5.341, 3.147], [0.0, 6.231, 3.147], [1.259, 1.78, 3.147], [0.0, 9.792, 3.147], [1.259, 5.341, 3.147], [0.0, 2.67, 3.147], [-1.259, 8.902, 3.147], [-2.518, 6.231, 3.147], [-1.263, 4.45, 4.402], [2.521, 3.565, 4.392], [-2.523, 7.118, 4.407], [-5.036, 7.12, 4.396], [-0.003, 3.563, 4.403], [1.257, 4.452, 4.405], [-0.002, 7.119, 4.415], [3.778, 4.454, 4.413], [1.257, 0.892, 4.402], [-1.261, 8.009, 4.412], [-2.518, 3.556, 4.42], [1.261, 8.005, 4.41], [2.527, 2.69, 5.634], [-1.273, 5.327, 5.654], [-2.525, 6.221, 5.662], [0.004, 9.796, 5.643], [1.266, 1.794, 5.654], [-3.78, 5.326, 5.667], [1.249, 5.344, 5.672], [-1.255, 8.909, 5.666], [0.001, 2.673, 5.66], [-0.013, 6.221, 5.681], [-1.253, 1.796, 5.694], [2.511, 6.218, 5.703], [2.534, 3.606, 6.858], [-1.284, 4.41, 6.895], [0.014, 0.026, 6.87], [-0.009, 3.566, 6.906], [-2.525, 7.139, 6.906], [-3.766, 8.019, 6.907], [1.245, 4.441, 6.913], [1.256, 7.965, 6.941], [-1.262, 7.995, 6.941], [-0.018, 7.119, 6.957], [3.805, 4.468, 6.969], [2.5, 7.09, 6.986], [2.557, 2.721, 8.02], [0.021, 9.793, 8.041], [-1.308, 5.311, 8.071], [1.241, 8.898, 8.126], [-2.536, 6.216, 8.093], [1.309, 1.846, 8.114], [-1.256, 8.969, 8.123], [0.056, 2.705, 8.149], [-0.058, 6.176, 8.183], [1.18, 5.283, 8.175], [-1.193, 1.86, 8.367], [2.462, 6.102, 8.397], [2.632, 3.5, 9.106], [0.057, 10.503, 9.15], [-1.445, 4.639, 9.234], [1.244, 8.436, 9.379], [0.278, 3.376, 9.403], [1.465, 1.409, 9.378], [-2.5, 6.737, 9.339], [0.901, 4.642, 9.453], [-1.258, 8.654, 9.454], [-0.2, 6.614, 9.5], [2.271, 6.422, 9.711], [-0.97, 1.597, 9.945], [3.783, 3.221, 10.587], [-1.712, 5.788, 10.754], [1.038, 7.278, 10.952], [0.84, 2.001, 11.027], [-0.09, 8.898, 11.415], [2.313, 2.755, 12.416], [-2.623, 4.537, 12.445], [-0.205, 6.258, 12.458], [-0.208, 0.943, 12.52], [-1.538, 2.692, 12.534], [1.063, 4.533, 12.611], [-3.917, 6.314, 12.678], [-1.465, 8.094, 12.676], [3.535, 3.693, 14.098], [1.136, 7.139, 14.152], [-1.474, 5.469, 14.14], [1.116, 1.808, 14.175], [2.329, 5.414, 14.14], [-2.701, 7.206, 14.261], [-0.171, 6.304, 15.739], [-0.183, 0.956, 15.736], [2.337, 2.735, 15.769], [-2.696, 4.518, 15.754], [-1.448, 8.037, 15.87], [-1.464, 2.696, 15.831], [-3.936, 6.35, 15.871], [1.091, 4.554, 15.821], [-1.45, 5.372, 17.258], [3.576, 3.589, 17.255], [1.095, 7.232, 17.252], [1.086, 1.885, 17.272], [-2.692, 7.188, 17.406], [2.338, 5.409, 17.356], [-0.179, 8.972, 17.432], [-0.183, 3.63, 17.375], [1.142, 4.439, 18.949], [-3.888, 6.213, 19.008], [-2.697, 4.522, 18.983], [2.34, 2.745, 18.98], [-1.504, 8.173, 19.013], [-1.503, 2.828, 18.955]]}}], "run_times": ["structure search with the learned potential PET-MAD, 2 runs (253 to 274 atoms): 1,984 to 2,230 s each on 16 vCPUs (AMD EPYC).", "r²SCAN relaxation in our DFT code (253 atoms): 405 s on 16 vCPUs (AMD EPYC).", "r²SCAN single point in our DFT code (253 atoms): 1,375 s on 16 vCPUs (Intel Xeon)."]}